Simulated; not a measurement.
{"formula": "SrAgZn", "space_group": "Imm2", "property": "surface energy and work function", "of": {"face": "(1 1 0)", "termination": "half a plane of Sr, with Ag at 0.80 Å beneath it as cut"}, "method": {"name": "r²SCAN on a slab", "program": "dft", "known_error": "In our r²SCAN tests, work functions were 0.2 eV too low on average and up to 0.7 (37 faces of 16 crystals), and five elements' mean surface energies within 21% of measurement; compounds' are untested."}, "notes": ["The surface stress is rough: in our test on one face of a metal, it went from 0.8 to 1.9 N/m with the mesh and the thickness.", "The cut leaves half of one plane on each side, and a face that ends in a whole plane can have very different values.", "The cut breaks 13.6 Sr–Ag (3.27 to 3.46 Å), 13.6 Sr–Zn (3.24 to 3.56 Å), 5.5 Ag–Zn (2.71 Å), 5.5 Sr–Sr (4.01 to 4.02 Å) and 2.7 Ag–Ag (3.14 Å) bonds per nm², for the two new faces together.", "The slab is bare and stoichiometric. A learned potential (PET-OMat) chose its cut and starting positions, from which r²SCAN relaxed it. A reconstruction may have been missed, and no other thickness was tried."], "structure": {"cell": {"a": 4.69, "b": 7.884, "c": 7.992}, "sites": [["Sr", "2a", 0, 0, 0], ["Sr", "2b", 0, 0.5, 0.0918], ["Ag", "4d", 0, 0.1989, 0.3838], ["Zn", "4d", 0, 0.3164, 0.7134]], "relaxed_in": "r²SCAN", "starting_structure": "a calculated one from the Open Quantum Materials Database", "slab": {"atoms": 48, "thickness_A": 16.1, "surface_cell": {"a": 7.99, "b": 9.17, "gamma": 90.0}}}, "values": {"surface_energy_J_per_m2": 0.78, "work_function_eV": 2.68, "tensile_surface_stress_averaged_over_directions_N_per_m": 0.3, "outer_atoms_move_out_from_slab_middle_A": {"Sr": -0.07}}, "ground_state": {"method": "r²SCAN", "program": "dft", "energy_above_hull_meV_per_atom": 11, "magnetic_order": "none"}, "notes_on_the_results": {"notes": ["Another cut of this face gives 0.76 J/m², as the mean of its two sides.", "Another cut of this face gives 0.77 J/m², as the mean of its two sides."]}, "run_times": {"this_property": ["The learned potential PET-OMat, first guess at the structure, which DFT may not use (6 atoms): 12 s on 4 vCPUs (AMD EPYC).", "The learned potential PET-OMat, screening and relaxations of candidate slabs, 3 runs (at most 112 atoms): from 36 s (1 face) to 2.3 min (12 faces) on 16 vCPUs, summing to 3.8 min.", "r²SCAN relaxation in a fixed cell, 6 runs (cell with vacuum): from 34 s (18 atoms, 64 k-points, 4 steps) to 3.8 min (48 atoms, 20 k-points, 6 steps) on 16 vCPUs (Intel Xeon), summing to 12 min.", "r²SCAN single point, 12 runs: from 23 s (6 atoms, 1,377 k-points) to 3.5 min (48 atoms, 45 k-points, cell with vacuum) on 16 vCPUs, summing to 17 min.", "Together these used 8.9 vCPU-hours.", "These runs were for 6 cuts of its faces together."]}}